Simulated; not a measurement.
{"formula": "SrGa12O19", "space_group": "P6_3mc", "property": "spin–orbit splittings at the band edges", "method": {"name": "r²SCAN with spin–orbit coupling", "program": "dft", "known_error": "In our tests on 11 semiconductors with no atom heavier than tellurium, r²SCAN's split-off energies were typically 5% under the measured ones (in Carrier and Wei, arXiv:cond-mat/0403409), while its gaps are usually too narrow, and its spin splittings have had only one test against measurement (Sakano et al., arXiv:1205.3005)."}, "notes": ["The bands, and so the gap, were made self-consistent with spin–orbit coupling, with no atom moved.", "The remaining notes are on the crystal's structure and ground state.", "The gap in r²SCAN is typically 20 to 30% too narrow, by our tests."], "structure": {"cell": {"a": 5.797, "c": 22.816}, "sites": [["Sr", "2b", "1/3", "2/3", -0.0005], ["Ga", "2a", 0, 0, 0.0074], ["Ga", "2a", 0, 0, 0.251], ["Ga", "2b", "1/3", "2/3", 0.2781], ["Ga", "2b", "1/3", "2/3", 0.4409], ["Ga", "2b", "1/3", "2/3", 0.5609], ["Ga", "2b", "1/3", "2/3", 0.7237], ["Ga", "6c", 0.1678, 0.8322, 0.8605], ["Ga", "6c", 0.1688, 0.8312, 0.1418], ["O", "2a", 0, 0, 0.1003], ["O", "2a", 0, 0, 0.3996], ["O", "2b", "1/3", "2/3", 0.1956], ["O", "2b", "1/3", "2/3", 0.8061], ["O", "6c", 0.1552, 0.8448, 0.698], ["O", "6c", 0.1557, 0.8443, 0.3029], ["O", "6c", 0.1821, 0.8179, 0.5014], ["O", "6c", 0.4955, 0.5045, 0.1009], ["O", "6c", 0.4956, 0.5044, 0.9011]], "relaxed_in": "r²SCAN", "starting_structure": "a calculated one from the Materials Project"}, "values": {"r²SCAN_gap_without_the_coupling_eV": 2.89, "r²SCAN_gap_with_the_coupling_eV": 2.89, "valence_top_at": "Γ", "conduction_bottom_at": "Γ", "valence_spin_splitting_meV": 0, "valence_spin_splitting_coefficient_α_eV_Å": "under 0.05", "conduction_spin_splitting_meV": 0, "conduction_spin_splitting_coefficient_α_eV_Å": "under 0.05"}, "ground_state": {"method": "r²SCAN", "program": "dft", "energy_above_hull_meV_per_atom": 0, "magnetic_order": "none"}, "notes_on_the_results": {"notes": ["Without the coupling, neither edge is a threefold level that lies clear of the other bands, so no split-off energy is given.", "Spins at the valence edge: the band's two branches lie within 1 meV of each other. Near Γ they have no splitting that is linear in k, or one with a coefficient under 0.05 eV Å.", "Spins at the conduction edge: the band's two branches lie within 1 meV of each other. Near Γ they have no splitting that is linear in k, or one with a coefficient under 0.05 eV Å."]}, "run_times": {"this_property": ["r²SCAN+SOC single point with band energies (64 atoms, 16 k-points, with a search for the band edges over many further k-points): 6.4 min on 16 vCPUs (AMD EPYC)."]}}